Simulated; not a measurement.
{"formula": "Ti2Te3", "space_group": "P2_1/m", "property": "surface energy and work function", "of": {"face": "(1 0 0)", "termination": "Te, with Ti at 0.63 Å beneath it as cut"}, "method": {"name": "r²SCAN+rVV10 on a slab", "program": "dft", "known_error": "In our r²SCAN tests on four faces of Fe and Ni, work functions were 0.25 to 1.0 eV too low, and Fe's mean surface energy matched measurement; other magnets' are untested."}, "notes": ["The slab was started in the crystal's magnetic order, and no other was tried at the face.", "The surface stress is rough: in our test on one face of a metal, it went from 0.8 to 1.9 N/m with the mesh and the thickness.", "The moments are sizes, for each element's outermost atoms, however deep those lie. Each is within a sphere whose radius is about 0.4 of its atom's shortest bond, so a change in that bond at the face changes the value by that alone.", "The cut breaks 10.7 Ti–Te (2.69 to 3.01 Å) bonds per nm², for the two new faces together.", "The slab is bare and stoichiometric. A learned potential (PET-OMat) chose its cut and starting positions, from which r²SCAN+rVV10 relaxed it. A reconstruction may have been missed, and no other thickness was tried.", "The values leave out spin–orbit coupling.", "The remaining notes are on the crystal's structure and ground state.", "r²SCAN+rVV10 can give a metal moments that are too large, or that the real one lacks, and can choose the wrong order."], "caution": "The crystal's structure or ground state is in some doubt; see the notes after the results.", "structure": {"cell": {"a": 7.032, "b": 3.835, "c": 9.749, "beta": 103.41}, "sites": [["Ti", "2e", 0.1207, 0.25, 0.1475], ["Ti", "2e", 0.2973, 0.25, 0.5034], ["Te", "2e", 0.5214, 0.25, 0.3092], ["Te", "2e", 0.7428, 0.25, 0.0073], ["Te", "2e", 0.9709, 0.25, 0.6559]], "relaxed_in": "r²SCAN+rVV10", "starting_structure": "a calculated one from the Open Quantum Materials Database", "slab": {"atoms": 20, "thickness_A": 13.7, "surface_cell": {"a": 3.84, "b": 9.75, "gamma": 90.0}}}, "values": {"surface_energy_J_per_m2": 0.7, "work_function_eV": 4.72, "tensile_surface_stress_averaged_over_directions_N_per_m": 0.1, "outer_atoms_move_out_from_slab_middle_A": {"Te": -0.01}, "moment_within_spheres_of_topmost_atoms_μB": {"Ti": 0.6}, "their_moment_within_spheres_in_the_crystal_μB": {"Ti": 0.78}}, "ground_state": {"method": "r²SCAN+rVV10", "program": "dft", "energy_above_hull_meV_per_atom": 0, "magnetic_order": "ferromagnetic", "kind_of_order_is_decided_in_this_method": false}, "notes_on_the_results": {"notes": ["The remaining notes are on the crystal's structure and ground state.", "The magnetic order is undecided, since the lowest states are too close to rank with confidence."]}, "run_times": {"this_property": ["The learned potential PET-OMat, first guess at the structure, which DFT may not use (10 atoms): 9 s on 4 vCPUs (AMD EPYC).", "The learned potential PET-OMat, screening and relaxations of candidate slabs, 3 runs (at most 96 atoms): from 44 s (1 face) to 4.2 min (13 faces) on 16 vCPUs, summing to 5.8 min.", "r²SCAN+rVV10 relaxation in a fixed cell, 3 runs (spin-polarised, cell with vacuum): from 79 s (20 atoms, 40 k-points, 4 steps) to 2.7 min (30 atoms, 30 k-points, 7 steps) on 16 vCPUs (AMD EPYC), summing to 5.8 min.", "r²SCAN+rVV10 single point, 6 runs (spin-polarised): from 49 s (10 atoms, 900 k-points) to 2.2 min (30 atoms, 60 k-points, cell with vacuum) on 16 vCPUs (AMD EPYC), summing to 7.1 min.", "Together these used 5.0 vCPU-hours.", "These runs were for 3 cuts of its faces together."]}}